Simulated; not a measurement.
{"formula": "EuLu2Po4", "space_group": "P2/m", "property": "relaxed structure and formation energy", "method": {"name": "r²SCAN+rVV10", "program": "our DFT code", "known_error": "On compounds with a large volume per atom in our tests, it missed measured formation enthalpies by 0.06 eV per atom and volumes by 1.7% on average."}, "notes": ["DFT took every step of the relaxation. No distortion of lower symmetry was looked for, except any that an order of spins or orbitals brings, so the crystal may be unstable against one.", "The values with spin–orbit coupling rest on a further run, with no atom moved and the spins started along c. All the others leave it out. In our tests on six compounds, our DFT code and VASP differed by 0.01 eV per atom on average in the coupling's effect on the formation energy.", "The hull is built from a list of measured and predicted phases of these elements, in the same method. Most of those were relaxed by a learned potential and then loosely by DFT, which in a few left the potential's cell as it was.", "Without spin–orbit coupling, which lowers free atoms of Tl, Pb, Bi and Po, the cohesive energy is too high.", "The density takes Po's mass number as 209.", "A label such as Lu1 counts that element's sites, in the structure's order.", "Our list of phases has no other structure of this formula, so none was compared.", "Nearly all the compounds of Po from which the hull is built are copies of like elements' compounds, so a missing competing phase is likelier than usual.", "r²SCAN puts Eu's filled 4f levels too high, which narrows the gap of a compound of divalent Eu or closes it, and its volume can be 5% too small.", "Polonium has no stable isotope, so this crystal is radioactive."], "caution": "Some of these results are doubtful; see the notes after them.", "structure": {"cell": {"a": 7.58, "b": 4.433, "c": 7.963, "beta": 107.82}, "sites": [["Eu", "1a", 0, 0, 0], ["Lu", "1f", 0, 0.5, 0.5], ["Lu", "1g", 0.5, 0, 0.5], ["Po", "2m", 0.2497, 0, 0.734], ["Po", "2n", 0.2668, 0.5, 0.262]], "relaxed_in": "r²SCAN+rVV10", "before_relaxation": {"source": "a guess, made by putting other elements into another crystal's structure, with its cell estimated from like compounds, by learned potentials and a fit to DFT's volumes", "space_group": "P2/m", "cell": {"a": 7.698, "b": 4.435, "c": 8.007, "beta": 108.38}, "sites": [["Eu", "1a", 0, 0, 0], ["Lu", "1f", 0, 0.5, 0.5], ["Lu", "1g", 0.5, 0, 0.5], ["Po", "2m", 0.2443, 0, 0.7277], ["Po", "2n", 0.2643, 0.5, 0.2669]]}}, "values": {"formation_energy_eV_per_atom": -1.319, "energy_above_hull_meV_per_atom": 18, "cohesive_energy_eV_per_atom": 4.37, "band_gap_eV": 0.0, "states_at_fermi_level_per_eV_per_atom": 0.05, "unenhanced_sommerfeld_coefficient_mJ_per_K2_per_mol_of_atoms": 0.13, "density_g_per_cm3": 8.72, "volume_Å3_per_atom": 36.39, "magnetic_order": "ferromagnetic", "kind_of_order_is_decided_in_this_method": false, "net_moment_μB_per_formula_unit": 7.0, "formation_energy_with_spin_orbit_eV_per_atom": -1.202, "band_gap_with_spin_orbit_eV": 0.0, "states_at_fermi_level_with_spin_orbit_per_eV_per_atom": 0.1, "dimensions_of_bonding": 3, "is_polar": false, "nearest_neighbours_Å": {"Lu–Po": 3.04, "Eu–Po": 3.24}, "neighbours": {"Eu": "6 Po (2 at 3.24 and 4 at 3.28 Å) [octahedron, angles 85 to 95°]", "Lu1": "6 Po (4 at 3.13 and 2 at 3.17 Å) [octahedron]", "Lu2": "6 Po (2 at 3.04 and 4 at 3.09 Å) [octahedron]", "Po1": "3 Lu (1 at 3.04 and 2 at 3.13 Å) and 1 Eu at 3.24 Å", "Po2": "3 Lu (2 at 3.09 and 1 at 3.17 Å) and 2 Eu at 3.28 Å"}, "lowest_mixture_of_other_formulas": [{"formula": "Lu2Po3", "space_group": "Fddd", "share_of_atoms": 0.714, "formation_energy_eV_per_atom": -1.201, "structure_is_by_analogy": true}, {"formula": "EuPo", "space_group": "Fm-3m", "share_of_atoms": 0.286, "formation_energy_eV_per_atom": -1.677}], "energy_above_that_mixture_meV_per_atom": 18}, "notes_on_the_results": {"notes": ["The states at the Fermi level are averaged over about 0.1 eV. Its bands overlap so little that this average may be what gives it most of them, so they and the Sommerfeld coefficient are only rough.", "The formation energy is relative to distorted bcc Eu (antiferromagnetic in r²SCAN+rVV10), hcp Lu (ferromagnetic in r²SCAN+rVV10, unlike the real metal; the moments lower that metal by about 25 meV per Lu atom) and simple cubic Po.", "The relaxed crystal is itself among the listed phases, one built by analogy with a form of CaLu₂Te₄.", "The magnetic order is undecided, since the lowest states are too close to rank with confidence.", "It has no gap, as the valence and conduction bands overlap, by at least 0.05 eV.", "With spin–orbit coupling it has no gap, as the valence and conduction bands, of both spins together, overlap by at least 0.17 eV. Without it there is none, as they overlap by at least 0.05 eV. The two overlaps come from different k-points, so a change in them needn't all be the coupling's.", "Its bands, in r²SCAN+rVV10, touch or overlap only slightly, and that functional can close a real gap.", "r²SCAN+rVV10 can choose the wrong magnetic order in a metal."]}, "run_times": {"relaxation_and_ground_state": ["Our DFT code, r²SCAN+rVV10 single point (7 atoms, 36 k-points, spin-polarised): 55 s on 4 vCPUs (AMD EPYC).", "Our DFT code, r²SCAN+rVV10 single point, 14 runs (spin-polarised, light settings): from 16 s (7 atoms, 210 k-points) to 70 s (14 atoms, 105 k-points) on 16 vCPUs, summing to 9.8 min.", "Our DFT code, r²SCAN+rVV10 relaxation, 3 runs (spin-polarised): from 2.9 min (14 atoms, 168 k-points, 2 steps) to 3.6 min (7 atoms, 144 k-points, 13 steps) on 16 vCPUs, summing to 10 min.", "Our DFT code, r²SCAN+rVV10 single point with band energies, 4 runs (7 atoms, 336 k-points, spin-polarised): from 79 s (bands at 270 k-points) to 88 s (bands at 10 k-points) on 16 vCPUs, summing to 5.6 min.", "Our DFT code, r²SCAN+rVV10 single point with density of states (7 atoms, 80 k-points, 640-point k-mesh for the density of states, spin-polarised): 31 s on 16 vCPUs (AMD EPYC).", "Our DFT code, r²SCAN+rVV10+SOC single point with density of states (7 atoms, 80 k-points, 640-point k-mesh for the density of states): 7.9 min on 16 vCPUs (Intel Xeon).", "Our DFT code, r²SCAN+rVV10+SOC single point with band energies (7 atoms, 80 k-points, bands at 18 k-points): 4.0 min on 16 vCPUs (Intel Xeon).", "Together these used 10 vCPU-hours."]}}